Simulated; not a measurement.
{"formula": "Sr2Pd6Ge3", "space_group": "P-62m", "property": "plasma frequency and Fermi velocity", "method": {"name": "r²SCAN", "program": "The DFT code and BoltzTraP2 26.3.1", "known_error": "In our tests on 28 metals, its plasma frequencies missed the measured ones by 13% in the median and were mostly too high, most of all in the magnets Fe and FeSn, at 1.7 and 2.6 times the measured."}, "notes": ["BoltzTraP2 interpolated the bands from 1342 irreducible k-points. The sums over the Fermi surface are at 300 K, without spin–orbit coupling. The plasma frequency is Drude's, unscreened. All electrons are taken to have one mean free path λ, which isn't calculated. Correlations that make electrons heavier are left out."], "structure": {"cell": {"a": 7.555, "c": 4.32}, "sites": [["Sr", "2c", "1/3", "2/3", 0], ["Pd", "3f", 0.207, 0, 0], ["Pd", "3g", 0.7026, 0, 0.5], ["Ge", "3g", 0.3668, 0, 0.5]], "relaxed_in": "r²SCAN", "starting_structure": "a calculated one from the Alexandria database"}, "values": {"plasma_frequency_eV": 3.33, "rms_fermi_velocity_1e5_m_per_s": 4.58, "resistivity_times_mean_free_path_1e-16_ohm_m2": 21.5, "lowest_plasma_frequency_eV": 2.91, "highest_plasma_frequency_eV": 4.04, "resistivity_times_mean_free_path_along_best_axis_1e-16_ohm_m2": 14.9, "resistivity_times_mean_free_path_along_worst_axis_1e-16_ohm_m2": 27.6}, "ground_state": {"method": "r²SCAN", "program": "dft", "energy_above_hull_meV_per_atom": 70, "magnetic_order": "none"}, "notes_on_the_results": {"notes": ["The plasma frequency is 2.91 eV in the ab plane and 4.04 along c, with a root mean square of 3.33. On their own k-mesh, these sums have 0.39 states per eV and atom at the Fermi level.", "The resistivity times λ is 27.6 × 10⁻¹⁶ Ω m² in the ab plane and 14.9 along c, with a harmonic mean of 21.5."]}, "run_times": {"this_property": ["r²SCAN single point with band energies (11 atoms, 243 k-points, bands at 42 k-points): 37 s on 4 vCPUs (Intel Xeon).", "r²SCAN single point with band energies, 9 runs (11 atoms, 243 k-points): from 16 s (bands at 96 k-points) to 68 s (bands at 528 k-points) on 16 vCPUs, summing to 4.5 min.", "BoltzTraP2, band interpolation and Boltzmann transport, 5 runs (11 atoms, 6 bands): from 4 s (42 irreducible k-points) to 18 s (1,342 irreducible k-points) on 4 vCPUs (Intel Xeon), summing to 38 s.", "Together these used 77 vCPU-minutes."]}}